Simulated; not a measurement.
{"formula": "Ba2InSbSe5", "space_group": "Cmc2_1", "property": "an insulator's optical gap, which is its quasiparticle gap less the exciton's binding", "method": {"name": "G₀W₀ with the Wannier–Mott model, starting from the crystal as relaxed in r²SCAN+rVV10", "program": "dft", "as_run": ["Optical gap by G₀W₀, with the Wannier–Mott model in place of the Bethe–Salpeter equation, in the DFT code, from r²SCAN's states on its structure from r²SCAN+rVV10. Spin–orbit coupling, phonons and the ions' screening are left out."], "by_quantity": ["optical gap: G₀W₀ and the Wannier–Mott model, for the lowest exciton, which may be dark or indirect; estimated for the indirect exciton, with the direct one at 2.23 eV, and with the binding by the Wannier–Mott model"], "in_general": "The lowest singlet exciton's binding energy is taken off G₀W₀'s gap from r²SCAN, which copper can make 1 eV too low. Spin–orbit coupling, phonons and the ions' screening are left out. The result missed 45 measured optical gaps above 3 eV by 0.4 eV on average, against HSE06's 0.8. It was 0.3 eV too high in d⁰ and f⁰ oxides under 5 eV, probably partly because our basis is incomplete, and averaged 0.3 too low above 5 eV. The DFT code calculates the quasiparticle levels and solves the equation. Our own scripts extrapolate both in k-points and basis, subtract the binding from the gap, and use the Wannier–Mott formula for an exciton that is too wide.", "caveats": ["No parameter was fitted to measurement, but r²SCAN is G₀W₀'s usual start here because it came nearest to measured gaps in tests, which may have included this crystal."]}, "notes": ["Optical gap by G₀W₀, with the Wannier–Mott model in place of the Bethe–Salpeter equation, in the DFT code, from r²SCAN's states on its structure from r²SCAN+rVV10. Spin–orbit coupling, phonons and the ions' screening are left out."], "structure": {"cell": {"a": 4.304, "b": 19.022, "c": 13.157}, "sites": [["Ba", "4a", 0, 0.1134, 0], ["Ba", "4a", 0, 0.1297, 0.3788], ["In", "4a", 0, 0.4393, 0.2418], ["Sb", "4a", 0, 0.218, 0.6658], ["Se", "4a", 0, 0.0439, 0.6306], ["Se", "4a", 0, 0.2836, 0.0252], ["Se", "4a", 0, 0.3104, 0.3213], ["Se", "4a", 0, 0.3545, 0.687], ["Se", "4a", 0, 0.4963, 0.9121]], "relaxed_in": "r²SCAN+rVV10", "starting_structure": "a measured one from the Crystallography Open Database"}, "values": {"optical_gap_by_G₀W₀_and_the_Wannier–Mott_model_in_eV": "1.71 (estimated for the indirect exciton, with the direct one at 2.23 eV, and with the binding by the Wannier–Mott model)", "energy_of_the_lowest_direct_exciton_by_G₀W₀_and_the_Wannier–Mott_model_in_eV": 2.23, "excess_of_the_least_direct_gap_over_the_band_gap_by_G₀W₀_before_the_exciton_in_eV": 0.52, "binding_energy_of_the_exciton_that_the_optical_gap_counts_in_eV": "0.05 (by the Wannier–Mott model)", "band_gap_by_G₀W₀_before_the_exciton_in_eV": 1.76, "is_found_to_have_a_dark_or_weak_lowest_exciton_with_no_bright_line_within_0.4_eV_(counted_as_no_if_its_brightness_isn't_calculated)": false}, "notes_on_the_results": {"notes": ["Band gap by G₀W₀: 1.76 eV, indirect, from a point near k = (0.27, 0.95, 0.01) to Γ. The least direct gap is 2.28 eV, at Γ. Here k is in the reciprocal axes of the conventional cell.", "The bands' curvature at r²SCAN's least direct gap suggests an exciton with a radius of 19 Å, too wide for the equation's k-meshes, so the equation wasn't tried. The Wannier–Mott model stands in, with r²SCAN's masses and an electronic permittivity of 7.65 by perturbation theory. It gives a binding energy of 0.05 eV. The exciton's brightness isn't calculated.", "Optical gap: 1.71 eV, with a numerical error of about 0.07 eV. That is an estimate of the indirect exciton's energy. Only the direct exciton is calculated, which lies at 2.23 eV, and the indirect one is taken to be bound as strongly. Light makes an indirect exciton only with a phonon, so absorption begins weakly.", "Spin–orbit coupling narrows r²SCAN's gap by 0.02 eV, which isn't included."], "on_the_method": {"caveats": ["The bands' curvature at r²SCAN's least direct gap suggests an exciton with a radius of 19 Å, too wide for the equation's k-meshes, so the equation wasn't tried. The Wannier–Mott model stands in, with r²SCAN's masses and an electronic permittivity of 7.65 by perturbation theory. It gives a binding energy of 0.05 eV.", "Optical gap: 1.71 eV, with a numerical error of about 0.07 eV. That is an estimate of the indirect exciton's energy."], "uncertainty_of_the_calculation": {"optical gap": "0.07 eV"}}}, "run_times": {"this_calculation": ["G₀W₀@r²SCAN quasiparticle energies with their ground state, 3 runs (18 atoms): from 60 s (3 k-points, 1,351 bands, 100 eV screening cutoff) to 1.9 min (5 k-points, 1,351 bands, 100 eV screening cutoff) on 4 vCPUs (Intel Xeon), summing to 4.6 min.", "G₀W₀@r²SCAN quasiparticle energies with their ground state, 2 runs (18 atoms): 95 s (10 k-points, 1,351 bands, 100 eV screening cutoff) and 5.9 min (3 k-points, 2,734 bands, 165 eV screening cutoff) on 16 vCPUs (AMD EPYC).", "G₀W₀@r²SCAN quasiparticle energies with their ground state (18 atoms, 3 k-points, 5,269 bands, 260 eV screening cutoff): 3.2 min on 60 vCPUs (AMD EPYC).", "r²SCAN+rVV10 single point with band energies (18 atoms, 20 k-points, bands at 3 k-points): 45 s on 4 vCPUs (Intel Xeon).", "r²SCAN single point, 2 runs (18 atoms): 50 s (20 k-points) and 2.4 min (80 k-points) on 4 vCPUs (Intel Xeon).", "r²SCAN single point with band energies, 3 runs (18 atoms): from 12 s (20 k-points, bands at 21 k-points) to 50 s (80 k-points, bands at 53 k-points) on 16 vCPUs (AMD EPYC), summing to 80 s.", "r²SCAN single point with band energies, 2 runs (18 atoms, 20 k-points): 61 s (bands at 2 k-points) and 2.0 min (bands at 17 k-points) on 4 vCPUs (Intel Xeon).", "r²SCAN DFPT permittivity and Born charges with their ground state (18 atoms, 81 k-points, 864-point k-mesh for the field's response in a reduced basis): 9.8 min on 32 vCPUs (AMD EPYC).", "r²SCAN+SOC single point with band energies (18 atoms, 20 k-points, with a search for the band edges over many further k-points): 68 s on 16 vCPUs (AMD EPYC).", "Together these used 12 vCPU-hours."]}}